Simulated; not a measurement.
{"formula": "Ca4SiN4", "space_group": "P2_1/c", "property": "point defect", "of": {"defect": "Li on Ca's site", "site": ["Ca", "4e", 0.3548, 0.6514, 0.2317]}, "method": {"name": "r²SCAN supercell at one k-point, searched from several starting structures in PBEsol, corrected for its size, and set against HSE06's band edges", "program": "VASP 6.6.1, with our DFT code for the band edges and the permittivity, and pydefect 0.10.1 for the correction", "known_error": "Twenty-four acceptors' levels were 0.26 eV from measured ones on average, and mostly too deep; formation energies were 0.5 eV off for Schottky and Frenkel pairs, nearly all in halides, and a like calculation of neutral oxygen vacancies was 0.8 eV off."}, "notes": ["N₂ is taken as no richer than at 1000 K and 1 bar, and all else is at 0 K.", "The remaining notes are on the crystal's structure and ground state.", "The gap in r²SCAN is typically 20 to 30% too narrow, by our tests."], "caution": "Some of these results are doubtful; see the notes after them.", "values": {"host_band_gap_eV": 2.46, "stable_charges": [0, -1], "transition_levels": [{"charges": "0/-1", "above_valence_band_eV": 0.71, "below_conduction_band_eV": 1.75}], "formation_energy_with_fermi_level_at_valence_band_top_eV": {"+1": 2.19, "0": 1.88, "-1": 2.59}, "formation_energy_with_fermi_level_in_mid_gap_eV": 1.36, "growth_for_these_energies": {"favours_the_defect": "most", "chemical_potentials_from_elements_at_0_K_eV": {"Li": -0.39, "Ca": -0.95}, "in_equilibrium_with": ["N₂ gas at 1000 K and 1 bar", "solid Ca₇SiN₆ from the Materials Project", "solid Li₄Ca₃Si₂N₆ from the Materials Project"]}, "unpaired_electrons": {"0": 1, "-1": 0}, "capture_of_a_carrier": {"charge_before": 0, "captures": "electron", "zero_phonon_line_eV": 1.75, "relaxation_energy_eV": 0.51, "mean_phonon_energy_meV": 60, "huang_rhys_factor": 8.5, "classical_barrier_to_nonradiative_capture_eV": 0.74, "emission_peak_if_radiative_eV": 1.23, "emission_width_at_300_K_eV": 0.46}}, "structure": {"cell": {"a": 9.138, "b": 5.958, "c": 10.952, "beta": 116.29}, "sites": [["Ca", "4e", 0.0459, 0.0805, 0.3787], ["Ca", "4e", 0.149, 0.0776, 0.154], ["Ca", "4e", 0.3548, 0.6514, 0.2317], ["Ca", "4e", 0.4194, 0.244, 0.4563], ["Si", "4e", 0.233, 0.6464, 0.4516], ["N", "4e", 0.0941, 0.7458, 0.5114], ["N", "4e", 0.1626, 0.0684, 0.8256], ["N", "4e", 0.3001, 0.621, 0.8885], ["N", "4e", 0.3984, 0.5306, 0.6047]], "relaxed_in": "r²SCAN", "starting_structure": "a measured one from the Crystallography Open Database"}, "ground_state": {"method": "r²SCAN", "program": "our DFT code", "energy_above_hull_meV_per_atom": 0, "magnetic_order": "none"}, "notes_on_the_results": {"notes": ["Charges from +3 to −1 were calculated, in a supercell of 72 atoms whose images lie 10.9 Å apart. There, at one mean-value k-point, away from Γ, VASP relaxed 16 defect structures with PBEsol, and then, with r²SCAN, the best at each charge that the defect held. A relaxation stops, often at its first step in the second functional, once it is predicted to gain under 4 meV more in the first or 8 meV in the second, and that gain is counted. One that runs out of steps may have up to 50 meV left. The size correction (after Kumagai and Oba) uses a static permittivity of 13.2 to 17.7 by axis. Of three sites it is on the one that is lowest at a charge of −1, by 0.01 and 0.05 eV in PBEsol. Its other charges were started only there, and on another site its levels may differ. Of the four sites that Ca has, only three were calculated.", "Aligned by the mean electrostatic potential, HSE06's valence-band top lies 0.52 eV below r²SCAN's, and its conduction-band bottom 0.11 eV above r²SCAN's, whose gap is 1.84 eV with the supercell's settings. Unless it is said below, a deep level stays put while those edges move, so its depth changes by that edge's shift.", "No positive state was found to be stable in the gap (though the crossing (+2/0) lies only 0.03 eV inside the valence band).", "At a charge of −1, it has 3 N at 2.26 to 2.32 Å, where Ca had 5 N at 2.41 to 2.73 Å (of which 2 N are now 2.90 to 3.26 Å away), and lies 0.4 Å off the site. At a charge of 0, with one unpaired electron and 69% of the atoms' spin on two N, it has 3 N at 2.21 to 2.31 Å, where Ca had 5 N at 2.41 to 2.73 Å (of which 2 N are now 2.98 to 3.28 Å away), and lies 0.5 Å off the site.", "At a charge of +1 it or the atoms near it can rearrange, but the best such structure that was found misses being stable by 0.32 eV where it comes nearest: it has 4 N at 2.10 to 2.40 Å, where Ca had 5 N at 2.41 to 2.73 Å (of which 1 N is now 2.92 Å away), and one N atom has moved 0.8 Å towards the defect's site.", "At a charge of 0 the defect can capture an electron from the conduction-band bottom, which frees 1.75 eV. The atoms then move, by 1.5 amu^½ Å in mass-weighted distance, and give 0.51 eV to phonons, so the emission peaks at 1.23 eV. Of that relaxation, 0.22 eV is the correction for the cell's size, mostly for the ions' polarisation beyond it. The motion and its forces are only those within the cell. By the forces that set off that motion, the phonons' mean energy is 60 meV, and so the Huang–Rhys factor is 8.5. That makes the band 0.42 eV wide at half its height in the cold, and 0.46 eV at 300 K. The two states' parabolas cross 0.74 eV up, which is the classical barrier to capture without light. Any error in HSE06's gap passes into these energies. Stiff modes rule the phonons' mean energy, so the Huang–Rhys factor is a lower bound. In our tests in GaN, this method's emission peaks were 0.15 to 0.9 eV too low.", "These numbers aren't settled, and are only for information. With the Fermi level at the valence-band top, the formation energy came out at 1.93 eV at a charge of +2.", "With the Fermi level at the valence-band top, the formation energy is 3.07 eV at a charge of +3. By these runs that charge is never stable, and in a larger cell the defect may not keep it.", "Only the nearest neighbours are listed, so longer bonds may be left out. HSE06 often makes so wide a gap too narrow, by a few tenths of an eV or, in the widest, by over 2 eV, so levels may lie further from one edge or both than is given, and one just inside the true gap may be missed. The edges' error also passes into the formation energies of charged states, and of those with a shallow or localised carrier.", "The remaining notes are on the crystal's structure and ground state.", "Learned potentials relaxed some other structures of this formula and put them higher, and DFT didn't calculate them, so one may still be lower."]}, "run_times": {"this_property": ["Our DFT code, r²SCAN single point (36 atoms, 24 k-points): 13 s on 4 vCPUs (Intel Xeon 6975P-C).", "Our DFT code, HSE06 single point (36 atoms, 24 k-points): 2.1 min on 32 vCPUs (AMD EPYC).", "Our DFT code, r²SCAN single point with band energies (36 atoms, 50 k-points, bands at 4 k-points): 9 s on 16 vCPUs (AMD EPYC).", "Our DFT code, r²SCAN DFPT Γ-point phonons, permittivity and Born charges with their ground state (36 atoms, 36 k-points, further k-points of its own for the field's response): 1.9 min on 16 vCPUs (AMD EPYC).", "pydefect, finite-size charge corrections, 28 runs: 2 to 3 s each on 4 vCPUs (Intel Xeon), summing to 58 s.", "Its runs, timed or not, include those on the perfect crystal, and any on an element, but not those behind its hull of competing phases."]}}